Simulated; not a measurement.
{"formula": "Cu3Sn4O12", "space_group": "Im-3", "property": "Raman spectrum", "method": {"name": "harmonic modes at Γ, from force constants by displacements in r²SCAN", "program": "The DFT code, with our own scripts for the modes and their symmetries", "known_error": "In our tests on 8 metals, half of 23 measured Raman lines were met within 2.1%, but three were 13 to 15% off; none of those crystals had an imaginary mode at Γ."}, "notes": ["Only a few kinds of bond are examined in naming a mode's motion, so it may also stretch others.", "The lines' areas aren't calculated.", "An imaginary frequency means that in r²SCAN the crystal would distort along that vibration.", "Scattering by magnons is left out.", "A negative frequency is an imaginary one.", "The k-points can move a metal's low modes far: in our tests a denser mesh raised one by half in one metal, and made a large imaginary one real in another.", "Wavevectors q are in the reciprocal axes of the conventional cell.", "The values leave out spin–orbit coupling.", "The remaining notes are on the crystal's structure and ground state.", "Without a U, r²SCAN can turn an insulating oxide or halide with moments into a metal.", "r²SCAN can give a metal moments that are too large, or that the real one lacks, and can choose the wrong order."], "caution": "Some of these results are doubtful; see the notes after them.", "values": {"lines_allowed_by_symmetry": 8, "strongest_line_cm-1": null, "strongest_line_percent_of_area": null, "strongest_line_efficiency_1e-9_per_cm_per_sr": null, "total_efficiency_1e-9_per_cm_per_sr": null, "lines": [{"frequency_cm-1": -71, "symmetry": "Eg", "kinetic_energy_and_motion": "O 100%; stretches Cu–O"}, {"frequency_cm-1": 163, "symmetry": "Tg", "kinetic_energy_and_motion": "O 100%"}, {"frequency_cm-1": 361, "symmetry": "Eg", "kinetic_energy_and_motion": "O 100%"}, {"frequency_cm-1": 390, "symmetry": "Ag", "kinetic_energy_and_motion": "O 100%"}, {"frequency_cm-1": 489, "symmetry": "Tg", "kinetic_energy_and_motion": "O 100%"}, {"frequency_cm-1": 520, "symmetry": "Tg", "kinetic_energy_and_motion": "O 100%"}, {"frequency_cm-1": 572, "symmetry": "Ag", "kinetic_energy_and_motion": "O 100%; stretches Cu–O"}, {"frequency_cm-1": 668, "symmetry": "Tg", "kinetic_energy_and_motion": "O 100%"}], "optical_modes_by_where_symmetry_allows_them": {"Raman": "2Ag + 2Eg + 4Tg", "infrared": "10Tu", "neither Raman nor infrared": "2Au + 2Eu"}}, "structure": {"cell": {"a": 7.586}, "sites": [["Cu", "6b", 0, 0.5, 0.5], ["Sn", "8c", 0.25, 0.25, 0.25], ["O", "24g", 0, 0.1726, 0.3235]], "relaxed_in": "r²SCAN", "starting_structure": "a calculated one from the Materials Project"}, "ground_state": {"method": "r²SCAN", "program": "dft", "energy_above_hull_meV_per_atom": 69, "magnetic_order": "ferromagnetic", "kind_of_order_is_decided_in_this_method": false}, "notes_on_the_results": {"notes": ["In frozen waves, with the same functional and other k-points, the mode nearest to the one at 71i cm⁻¹ lies at 93, so that frequency is doubtful.", "In r²SCAN the crystal has no gap, so any laser would be in resonance.", "Its harmonic spectrum, by frozen waves, has a mode of 80i cm⁻¹ at q = (1/3, 1/3, 0), so the crystal may distort at 0 K, and all of this is for the undistorted structure. r²SCAN can invent an imaginary mode in a magnetic metal: in our test it gave a stable ferromagnet (hcp Co) a large one, in two programs.", "The remaining notes are on the crystal's structure and ground state.", "The magnetic order is undecided, since the lowest states are too close to rank with confidence."]}, "run_times": {"this_property": ["r²SCAN finite-difference Γ-point phonons with their ground state (19 atoms, 8×8×8 k-mesh, spin-polarised): 26 min on 16 vCPUs (Intel Xeon)."]}}